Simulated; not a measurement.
{"reaction": "Mg(acac)2 + H2O → Mg(OH)(acac) + Hacac", "what": "Exchange of acac in bis(acetylacetonato)magnesium with H2O, in the gas", "ligands": {"acac": "acetylacetonato", "OH": "hydroxo"}, "about": "Each species is calculated as one uncharged molecule in vacuum, in its lowest form found, whatever its form in a real solid, liquid or vapour. Molecules are chosen to fill series, and some have never been made.", "series": ["Exchange of acac in M(acac)2 with H2O, in the gas", "Exchange of X in MgX2 with H2O, in the gas"], "method": {"program": "The DFT code, in Gaussian basis sets, with all electrons and scalar relativity (X2C).", "structures": "Shapes, conformers and spins were searched with the learned potential OrbMol-v2. The lowest few of each spin were then relaxed in PBE0-D3(BJ), which also gave the harmonic vibrations. That used x2c-TZVPPall on C and H, and the energies' basis on other atoms.", "energies": "Single points on those structures, each with a search for lower electronic states, in x2c-TZVPPall (quadruple zeta from K on) with added diffuse functions, and with no counterpoise correction. Open shells are unrestricted, and so is a singlet where that lowers it. Each species has the spin that is lowest in ωB97M-V, which is the main method. ωB97M(2) is a double hybrid.", "CCSD(T)": "On restricted Hartree–Fock orbitals, in x2c-TZVPPall, plus MP2's change on going to x2c-QZVPPall with added diffuse functions. Hf to Hg instead have cc-pwCVTZ-PP and cc-pwCVQZ-PP, with core potentials. The valence is correlated, with any shells just under it, and the rest is frozen. It isn't extrapolated to a complete basis.", "thermal_terms": "An ideal gas at 1 bar, of rigid rotors with PBE0-D3(BJ)'s unscaled harmonic vibrations. The entropy of modes under about 100 cm⁻¹ is damped by Grimme's formula. Only one conformer counts, so entropies and free energies of floppy molecules are rough. All the methods share these terms, and the spin–orbit shift.", "charges_and_bond_orders": "Intrinsic charges and spin populations come from the DFT code's own form of intrinsic atomic orbitals, and bond orders are Wiberg–Mayer indices in similar orbitals.", "spin_orbit_coupling": "Only degenerate radicals' first-order lowering is counted, from their PBE0 orbitals, or for a free atom from the DFT code's built-in PBE atom."}, "check_against_measurements": "This reaction counts as unchecked, as the check had too few cases like it. On 30 measured exchange enthalpies (nearly all the mean, per ligand, of replacing all of a centre's halides, methyls or hydrides with HF or water), ωB97M-V is off by a mean of 5 kJ/mol (11%), and passes the marks that were set beforehand.", "check_of_the_search": "Of 139 random reactions that were searched again, with 2.5 times the effort and other random starts, 0 of 263 species and 2 of 32 saddles came out over 4 kJ/mol lower. The largest fall in a barrier was 41 kJ/mol (13%). The reaction enthalpies moved by a mean of 0.1 kJ/mol (0.04%). That leaves out 1 whose repeat hadn't ended.", "products_less_reactants": {"enthalpy_at_298_K_kJ_per_mol": {"ωB97M-V": 139.3, "PBE0-D3(BJ)": 138.4, "r²SCAN-D4": 139.2, "ωB97M(2)": 139.9, "CCSD(T)": 142.1}, "agreement": "The 5 values agree on its sign. They span 4 kJ/mol, or 3% of ωB97M-V's.", "its_parts_kJ_per_mol": {"ωB97M-V electronic energy": 140.9, "spin–orbit shift": 0.0, "PBE0-D3(BJ) zero-point energy": 1.8, "heating to 298 K": -3.4}, "PBE0-D3(BJ)_entropy_at_298_K_J_per_mol_K": 65, "ωB97M-V_Gibbs_energy_at_1_bar_kJ_per_mol": {"298 K": 120, "500 K": 105, "700 K": 90}, "D3(BJ)_dispersion's_part_of_PBE0's_value_kJ_per_mol": 6.3}, "barrier": {"path": "One step, in the reactant's spin, in which one molecule of the co-reactant binds to the centre, and passes a hydrogen to the leaving ligand's donor atom. No other mechanism was searched, and one may be faster. Any complex of the two reactants isn't calculated here. Where a Lewis acid meets a base such as NH3 or H2O, the barrier from their complex can be higher by 100 kJ/mol or more.", "no_result": "In 32 tries the learned potential OrbMol-v2 found no saddle point that joins these reactants and products. That doesn't show that there is none."}, "species": [{"species": "Mg(acac)2", "name": "bis(acetylacetonato)magnesium", "formula": "C10H14MgO4", "spin": "singlet", "starts_relaxed": {"by the learned potential": 32, "by DFT, until clearly higher": 1}, "in_PBE0-D3(BJ)": {"bonds_to_the_centre": [{"ligand": "acac", "count": 2, "binds": "by 2 of its 2 possible donor atoms", "distances_Å": {"Mg–O": [1.942, 1.942]}, "sum_of_those_bonds'_orders": 0.32, "ligand's_intrinsic_charge_e": -0.83}], "angles_degrees": {"O–Mg–O": [93, 118]}, "centre's_charge_e": {"intrinsic": 1.66, "Bader": 1.77}, "dipole_moment_D": 0.0, "highest_filled_level_eV": -6.64, "orbital_gap_eV": 5.39, "zero_point_energy_kJ_per_mol": 594.4, "entropy_at_298_K_J_per_mol_K": 547, "strongest_harmonic_infrared_bands_[cm⁻¹,km/mol]": [[547, 156], [1452, 447], [1520, 630], [1573, 917], [1651, 1184]], "atoms_Å": "Mg 0.000 0.000 0.000; C -1.917 2.433 2.884; C -1.479 1.197 2.156; O -0.734 1.383 1.150; C -1.909 -0.053 2.619; C -1.576 -1.283 2.035; C -2.111 -2.546 2.641; O -0.843 -1.427 1.013; H -2.450 3.083 2.188; H -1.032 2.980 3.217; H -2.553 2.216 3.739; H -2.544 -0.071 3.492; H -1.272 -3.189 2.917; H -2.732 -2.364 3.515; H -2.689 -3.083 1.887; C 4.027 -0.095 -1.298; C 2.530 -0.033 -1.365; O 1.925 -0.063 -0.254; C 1.909 0.052 -2.618; C 0.524 0.116 -2.825; C 0.000 0.206 -4.227; O -0.348 0.107 -1.908; H 4.389 0.743 -0.698; H 4.321 -1.009 -0.778; H 4.495 -0.068 -2.280; H 2.545 0.069 -3.491; H -0.595 1.116 -4.325; H 0.792 0.207 -4.973; H -0.672 -0.635 -4.408"}}, {"species": "H2O", "name": "water", "formula": "H2O", "smiles": "O", "spin": "singlet"}, {"species": "Mg(OH)(acac)", "name": "(acetylacetonato)(hydroxo)magnesium", "formula": "C5H8MgO3", "spin": "singlet", "starts_relaxed": {"by the learned potential": 32, "by DFT, until clearly higher": 1}, "in_PBE0-D3(BJ)": {"bonds_to_the_centre": [{"ligand": "OH", "count": 1, "distances_Å": {"Mg–O": 1.797}, "bond_order": 0.32, "relaxed_force_constant_N_per_m": 234, "ligand's_intrinsic_charge_e": -0.87}, {"ligand": "acac", "count": 1, "binds": "by 2 of its 2 possible donor atoms", "distances_Å": {"Mg–O": [1.929, 1.932]}, "sum_of_those_bonds'_orders": 0.33, "ligand's_intrinsic_charge_e": -0.83}], "angles_degrees": {"O–Mg–O": [93, 131, 136]}, "centre's_charge_e": {"intrinsic": 1.7, "Bader": 1.76}, "dipole_moment_D": 4.45, "highest_filled_level_eV": -7.08, "orbital_gap_eV": 5.48, "zero_point_energy_kJ_per_mol": 330.1, "entropy_at_298_K_J_per_mol_K": 434, "strongest_harmonic_infrared_bands_[cm⁻¹,km/mol]": [[780, 180], [1449, 276], [1510, 259], [1575, 503], [1654, 499]], "atoms_Å": "Mg 0.000 0.000 0.000; O -0.407 0.847 -1.531; H -0.798 1.665 -1.811; C -0.054 0.116 4.220; C 0.193 -0.397 2.836; O -0.175 0.365 1.889; C 0.797 -1.648 2.666; C 1.081 -2.240 1.428; C 1.731 -3.588 1.392; O 0.827 -1.717 0.301; H 0.286 -0.572 4.991; H -1.122 0.304 4.344; H 0.452 1.076 4.339; H 1.064 -2.199 3.556; H 2.666 -3.516 0.834; H 1.928 -3.987 2.385; H 1.086 -4.277 0.843"}}, {"species": "Hacac", "name": "acetylacetone (enol)", "formula": "C5H8O2", "smiles": "CC(=O)/C=C(/C)O", "spin": "singlet"}], "run_times": ["search over shapes, conformers and spins, with the learned potential OrbMol-v2, 4 runs (3 to 29 atoms): 13 to 159 s each on 4 vCPUs (AMD EPYC).", "PBE0-D3(BJ) relaxations and vibrations, in the DFT code (29 atoms): 224 s on 16 vCPUs (AMD EPYC).", "single points in four functionals, with PBE0's charges and bond orders, in the DFT code (29 atoms): 150 s on 16 vCPUs (AMD EPYC).", "PBE0-D3(BJ) relaxations and vibrations, in the DFT code, 2 runs (3 to 15 atoms): 7 to 47 s each on 4 vCPUs (AMD EPYC).", "single points in four functionals, with PBE0's charges and bond orders, in the DFT code, 2 runs (3 to 15 atoms): 13 to 66 s each on 4 vCPUs (AMD EPYC).", "PBE0-D3(BJ) relaxations and vibrations, in the DFT code (17 atoms): 113 s on 8 vCPUs (AMD EPYC).", "single points in four functionals, with PBE0's charges and bond orders, in the DFT code (17 atoms): 90 s on 8 vCPUs (AMD EPYC).", "CCSD(T) in a triple-zeta basis, and MP2 in a quadruple-zeta one, in the DFT code (29 atoms): 49 s on one H200.", "CCSD(T) in a triple-zeta basis, and MP2 in a quadruple-zeta one, in the DFT code (3 atoms): 3 s on 4 vCPUs (AMD EPYC).", "CCSD(T) in a triple-zeta basis, and MP2 in a quadruple-zeta one, in the DFT code, 2 runs (15 to 17 atoms): 54 to 509 s each on 16 vCPUs (AMD EPYC, Intel Xeon).", "search for the saddle point, with the learned potential OrbMol-v2 (32 atoms): 1,244 s on 4 vCPUs (AMD EPYC)."]}